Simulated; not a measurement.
{"formula": "KMgMnBr6", "space_group": "P-31c", "property": "magnetic ordering temperature, exchange couplings and magnons", "method": {"name": "r²SCAN linear response, with a classical Monte Carlo", "program": "The DFT code and UppASD 6.0.2"}, "notes": ["These values belong to the calculated collinear order, which may well not be the real one, and another order would have others.", "The spins are turned slightly, with all the electrons free to relax, and the energy is mapped on E = −Σ J e·e over pairs of unit vectors, so a positive J favours parallel spins.", "The response leaves out the U with which the crystal was relaxed.", "The Curie–Weiss temperature is much rougher than an ordering temperature, and can have the wrong sign where couplings compete.", "A coupling's neighbours are the number of such pairs that an atom of its first site has, on average.", "The remaining notes are on the crystal's structure and ground state.", "r²SCAN+U+rVV10 can choose the wrong magnetic order, or give one to a crystal that really has none."], "caution": "Some of these results are doubtful; see the notes after them.", "values": {"curie_temperature_K": 57, "mean_field_temperature_K": 90, "curie_weiss_temperature_K": 90, "model_keeps_the_order": true, "magnon_bandwidth_meV": 17, "spin_wave_stiffness_meV_Å2": 56, "exchange_stiffness_pJ_per_m": 0.33, "mean_spins_with_what_they_induce_μB": {"Mn": 4.0}, "chief_couplings": [{"pair": "Mn–Mn", "distance_Å": 6.77, "neighbours": 6, "J_meV": 3.63}, {"pair": "Mn–Mn", "distance_Å": 10.5, "neighbours": 6, "J_meV": 0.09}, {"pair": "Mn–Mn", "distance_Å": 11.73, "neighbours": 6, "J_meV": 0.12}]}, "structure": {"cell": {"a": 6.771, "c": 14.011}, "sites": [["K", "2b", 0, 0, 0], ["Mg", "2c", "1/3", "2/3", 0.25], ["Mn", "2d", "2/3", "1/3", 0.25], ["Br", "12i", 0.0066, 0.3776, 0.6413]], "relaxed_in": "r²SCAN+U+rVV10 (U = 1.7 eV on Mn)", "starting_structure": "a calculated one from the Alexandria database"}, "ground_state": {"method": "r²SCAN+U+rVV10", "program": "dft", "energy_above_hull_meV_per_atom": 77, "magnetic_order": "ferromagnetic", "kind_of_order_is_decided_in_this_method": false}, "notes_on_the_results": {"notes": ["An oxide or a halide without a gap is often a false metal, whose couplings can be far from the real crystal's.", "In this calculation it is a metal.", "All of one atom's couplings add up to: Mn +23.4 meV. The model fades them out between 12 and 24 Å, and each sum is of the faded ones, though the chief couplings are given whole.", "In the model this order is stable against every small turn, so no spiral, canting or other order lies lower.", "The magnons are from linear spin-wave theory without anisotropy. Their stiffness is the geometric mean of three principal values that run from 8.4 to 150 meV Å². The higher magnons would be broadened by the electrons' spin flips.", "The response is on a k-mesh of 256 points, with a smearing of 0.1 eV.", "A metal's distant couplings converge slowly. In our test on 142 metals of up to 16 atoms, by the force theorem, a k-mesh 1.5 times as fine, with the couplings faded out by 36 Å, changed the mean-field temperature by a median 1%. It changed those stiffnesses and magnon speeds that we would give as values by a median 3%, and one in ten by over 14%, and it reversed the order's stability against small turns in 9 of the metals.", "The remaining notes are on the crystal's structure and ground state.", "The magnetic order is undecided, since the lowest states are too close to rank with confidence.", "The Mn ions lie on a symmetry axis and, by a rough count from the net moment, may have their d level partly filled. Uniform strains that split it led to no clearly lower state, but no run started from a Jahn–Teller distortion that alternates from ion to ion. So r²SCAN+U+rVV10 could have missed a gap that needs such a distortion, or an order of the orbitals or charges.", "The crystal comes out as a metal with its U, which suits insulators: a U favours moments, and an order of charges or orbitals that would open a gap can be missed."]}, "run_times": {"this_property": ["r²SCAN single point (18 atoms, 32 k-points, spin-polarised, light settings): 58 s on 4 vCPUs (Intel Xeon).", "r²SCAN single point with exchange couplings (18 atoms, 256 k-points, spin-polarised): 8.5 min on 8 vCPUs (Intel Xeon).", "UppASD, classical Heisenberg Monte Carlo temperature scan with the model's ground state and spin waves (2 spins and 212 couplings per cell, supercells of some thousands of spins): 3.2 min on 2 vCPUs (Intel Xeon).", "Together these used 78 vCPU-minutes."]}}